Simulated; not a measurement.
{"formula": "HgMn5Cl12", "space_group": "C2/m", "property": "magnetic ground state among collinear orders", "method": {"name": "r²SCAN+U+rVV10 (U = 1.7 eV on Mn)", "program": "dft", "known_error": "On oxides and halides with a U in our tests, it told rightly whether a magnet has a net moment or is an antiferromagnet in 158 of 184, missed measured ordered moments by 0.3 μB on average, and gave an order to 10 of 11 that really have none. Its competing phases and elements may have used any of our builds. Put on one zero, their energies agreed within 0.13 meV per atom in nine of ten, but about one magnetic run in fifty ended in another state."}, "notes": ["The moments are spins alone, and a site's is that within a sphere whose radius is about 0.4 of its atom's shortest bond.", "A label such as Mn1 counts that element's sites, in the structure's order.", "The values with spin–orbit coupling rest on a further run, with no atom moved and the spins started along c. All the others leave it out.", "In our tests on five chlorides and bromides, the gap in r²SCAN with a U was up to 1.5 eV too narrow."], "caution": "Some of these results are doubtful; see the notes after them.", "values": {"magnetic_order": "ferrimagnetic", "kind_of_order_is_decided_in_this_method": false, "net_moment_μB_per_formula_unit": 5.0, "magnetisation_T": 0.14, "site_moments_μB": {"Mn1": 4.51, "Mn2": -4.5, "Mn3": 4.51, "Cl1": 0.08, "Cl2": -0.05, "Cl3": 0.08, "Cl4": -0.05}, "with_spin_orbit": {"sizes_of_spin_moments_μB": {"Mn": 4.51}, "net_spin_moment_μB_per_formula_unit": 5.0}, "without_it_on_the_same_k_points": {"sizes_of_spin_moments_μB": {"Mn": 4.51}, "net_spin_moment_μB_per_formula_unit": 5.0}, "list_of_orders": [{"order": "the ground state's order (spins opposed in none of the Mn1–Mn3 pairs at 3.73 Å, none of the Mn3–Mn3 pairs at 3.73 Å and all of the Mn1–Mn2 pairs at 6.20 Å)", "energy_meV_per_magnetic_atom": -0.4}, {"order": "spins opposed in none of the Mn1–Mn3 pairs at 3.73 Å, none of the Mn3–Mn3 pairs at 3.73 Å and half of the Mn1–Mn2 pairs at 6.20 Å", "energy_meV_per_magnetic_atom": -0.2}, {"order": "parallel spins", "energy_meV_per_magnetic_atom": 0}, {"order": "spins opposed in all of the Mn1–Mn3 pairs at 3.73 Å, none of the Mn3–Mn3 pairs at 3.73 Å and none of the Mn1–Mn2 pairs at 6.20 Å", "energy_meV_per_magnetic_atom": 1.5}]}, "structure": {"cell": {"a": 6.452, "b": 11.177, "c": 11.825, "beta": 79.53}, "sites": [["Hg", "2a", 0, 0, 0], ["Mn", "2d", 0, 0.5, 0.5], ["Mn", "4g", 0, 0.3333, 0], ["Mn", "4h", 0, 0.1667, 0.5], ["Cl", "4i", 0.2057, 0, 0.3816], ["Cl", "4i", 0.3905, 0, 0.8767], ["Cl", "8j", 0.2063, 0.3335, 0.3818], ["Cl", "8j", 0.1336, 0.1747, 0.1233]], "relaxed_in": "r²SCAN+U+rVV10 (U = 1.7 eV on Mn)", "starting_structure": "a calculated one from the Alexandria database"}, "ground_state": {"method": "r²SCAN+U+rVV10", "program": "dft", "energy_above_hull_meV_per_atom": 9}, "notes_on_the_results": {"notes": ["By their coarse meshes of k-points, the list's energies can be several meV off.", "The magnetic order is undecided, since the lowest states are too close to rank with confidence. One of them has opposed spins and no net moment, and the values are for another. Spins are parallel out to 3.73 Å, and opposed in all of the Mn1–Mn2 pairs at 6.20 Å and in all of the Mn2–Mn3 pairs at 6.20 Å.", "This is the lowest state found from 36 collinear starts. The list's distances and energies, per Mn, are from rougher runs with fewer k-points, on the structure relaxed from parallel spins. With the full k-points, and relaxed only where that promised a gain, this state lies 0.4 meV per Mn below parallel spins. Relaxing this order promised next to no gain, so its structure is the one to which the parallel start relaxed. In the rougher runs, an opposed order at +1.9 meV per Mn has a gap in r²SCAN+U+rVV10 that is 0.15 eV wider than parallel spins'. The list leaves out further states, from +0.9 up."]}}